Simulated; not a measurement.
{"formula": "La6SnSb", "space_group": "P4/mmm", "property": "relaxed structure and formation energy", "method": {"name": "r²SCAN", "program": "dft", "known_error": "On alloys and other crystals with few anions or none in our tests, it missed measured formation enthalpies by 0.05 eV per atom and volumes by 1.5% on average. Its competing phases and elements may have used any of our builds. Put on one zero, their energies agreed within 0.13 meV per atom in nine of ten, but about one magnetic run in fifty ended in another state."}, "notes": ["A learned potential took the relaxation's first steps, and DFT finished it. No distortion of lower symmetry was looked for, except any that an order of spins or orbitals brings, so the crystal may be unstable against one.", "The values with spin–orbit coupling rest on a further run, with no atom moved. All the others leave it out.", "The hull is built from a list of measured and predicted phases of these elements, in the same method. Most of those were relaxed by a learned potential and then loosely by DFT, which in a few left the potential's cell as it was.", "The states at the Fermi level are averaged over about 0.1 eV.", "A label such as La1 counts that element's sites, in the structure's order.", "The formation energy is relative to double hcp La, grey Sn and rhombohedral Sb.", "Our list of phases has no other structure of this formula, so none was compared.", "r²SCAN puts grey tin, the reference for Sn, about 0.1 eV per atom too far below white tin, the metal (against the real difference in Mehl et al., arXiv:2010.07168). So a metal's formation energy can be about 0.1 eV too high for each Sn atom, as our fit to measured intermetallics also finds, with a wide scatter. That changes its energy above the hull only where elemental Sn is a competing phase."], "values": {"formation_energy_eV_per_atom": -0.639, "energy_above_hull_meV_per_atom": 45, "cohesive_energy_eV_per_atom": 4.31, "band_gap_eV": 0.0, "states_at_fermi_level_per_eV_per_atom": 1.28, "unenhanced_sommerfeld_coefficient_mJ_per_K2_per_mol_of_atoms": 3.02, "density_g_per_cm3": 7.0, "volume_Å3_per_atom": 31.82, "magnetic_order": "none", "formation_energy_with_spin_orbit_eV_per_atom": -0.637, "band_gap_with_spin_orbit_eV": 0.0, "states_at_fermi_level_with_spin_orbit_per_eV_per_atom": 1.28, "dimensions_of_bonding": 3, "is_polar": false, "nearest_neighbours_Å": {"La–La": 3.55, "La–Sb": 3.55, "La–Sn": 3.56}, "neighbours": {"La1": "4 Sn at 3.56 Å and 8 La at 3.56 Å", "La2": "8 La at 3.55 Å and 4 Sb at 3.56 Å [cuboctahedron]", "La3": "8 La (2 at 3.55 and 6 at 3.56 Å), 2 Sb at 3.55 Å and 2 Sn at 3.56 Å [cuboctahedron]", "Sn": "12 La at 3.56 Å [cuboctahedron]", "Sb": "12 La (8 at 3.55 and 4 at 3.56 Å) [cuboctahedron]"}, "lowest_mixture_of_other_formulas": [{"formula": "La3Sn", "space_group": "Pm-3m", "share_of_atoms": 0.5, "formation_energy_eV_per_atom": -0.556, "structure_is_from": "the Materials Project"}, {"formula": "La2Sb", "space_group": "I4/mmm", "share_of_atoms": 0.375, "formation_energy_eV_per_atom": -1.083, "structure_is_from": "the Materials Project"}, {"formula": "La", "share_of_atoms": 0.125}], "energy_above_that_mixture_meV_per_atom": 45}, "structure": {"cell": {"a": 5.028, "c": 10.068}, "sites": [["La", "1a", 0, 0, 0], ["La", "1b", 0, 0, 0.5], ["La", "4i", 0, 0.5, 0.2507], ["Sn", "1c", 0.5, 0.5, 0], ["Sb", "1d", 0.5, 0.5, 0.5]], "relaxed_in": "r²SCAN", "before_relaxation": {"source": "a calculated one from the Alexandria database", "space_group": "P4/mmm", "cell": {"a": 5.019, "c": 10.027}, "sites": [["La", "1a", 0, 0, 0], ["La", "1b", 0, 0, 0.5], ["La", "4i", 0, 0.5, 0.251], ["Sn", "1c", 0.5, 0.5, 0], ["Sb", "1d", 0.5, 0.5, 0.5]]}}, "notes_on_the_results": {"notes": ["The relaxed crystal is itself among the listed phases, one from Alexandria.", "Weak moments appear on a coarse mesh of k-points, but not on the finest."]}, "run_times": {"relaxation_and_ground_state": ["The learned potential PET-MAD, first guess at the structure, which DFT may not use (8 atoms): 11 s on 4 vCPUs (AMD EPYC).", "r²SCAN single point, 26 runs: from 8 s (8 atoms, 128 k-points, light settings) to 71 s (8 atoms, 128 k-points, spin-polarised, light settings) on 4 vCPUs (AMD EPYC), summing to 18 min.", "r²SCAN single point, 8 runs (16 atoms, spin-polarised, light settings): from 17 s (75 k-points) to 38 s (64 k-points) on 16 vCPUs (AMD EPYC), summing to 2.9 min.", "r²SCAN relaxation (8 atoms, 144 k-points, spin-polarised, 4 steps): 23 s on 16 vCPUs (AMD EPYC).", "r²SCAN single point with band energies (8 atoms, 192 k-points, bands at 108 k-points): 10 s on 16 vCPUs (AMD EPYC).", "r²SCAN single point with density of states (8 atoms, 64 k-points, 512-point k-mesh for the density of states): 13 s on 4 vCPUs (AMD EPYC).", "r²SCAN+SOC single point with density of states (8 atoms, 64 k-points, 512-point k-mesh for the density of states): 35 s on 16 vCPUs (AMD EPYC).", "Together these used 2.3 vCPU-hours."]}}